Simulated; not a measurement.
{"formula": "InGaAs2", "space_group": "P-4m2", "property": "Pockels effect", "method": {"name": "r²SCAN perturbation theory for χ⁽²⁾, the Raman tensors and the Born charges, and r²SCAN+rVV10 finite displacements for the vibrations at Γ, in a clamped cell at 0 K and at low optical frequency", "program": "The DFT code, with our own scripts for combining those by Veithen, Gonze and Ghosez's formula", "known_error": "The error of these figures isn't known, since our tests against measurement counted no such run."}, "caution": "Some of these results are doubtful; see the notes after them.", "values": {"largest_r_pm_per_V": null, "largest_n3r_pm_per_V": null, "largest_n3r_over_the_permittivity_along_the_field_pm_per_V": null}, "structure": {"cell": {"a": 4.136, "c": 5.898}, "sites": [["In", "1a", 0, 0, 0], ["Ga", "1c", 0.5, 0.5, 0.5], ["As", "2g", 0, 0.5, 0.2702]], "relaxed_in": "r²SCAN+rVV10", "starting_structure": "a calculated one from the Materials Project"}, "ground_state": {"method": "r²SCAN+rVV10", "program": "dft", "energy_above_hull_meV_per_atom": 23, "magnetic_order": "none"}, "notes_on_the_results": {"notes": ["This run failed a check, so its figures are only in these notes, as calculated, and aren't given as values. In r²SCAN+rVV10 the least direct gap is only 0.35 eV, under our limit of 0.7 eV, below which a response of third order depends strongly on the gap, and may not be converged.", "The electrons' response keeps r²SCAN's own gap, which is about 0.4 eV on its k-mesh, though a mesh can miss the band edges. The cell is clamped, as above its acoustic resonances, so the part that a piezoelectric strain adds is left out.", "r in pm/V, with its electrons' and its ions' parts in brackets, and x, y and z along a, b and c: r₅₁ = +3.08 (+4.66, −1.58), r₁₃ = +2.36 (+4.55, −2.19), and symmetry gives the rest.", "The largest coefficient for any polarisation of the light and direction of the field is 3.33 pm/V, for light polarised at θ = 50° from z and φ = 0° from x, and a field at θ = 65° from z and φ = 0° from x. The clamped permittivity along that field is 15.2.", "Of that coefficient, taken as positive, the electrons give +5.28 pm/V and the ions −1.95. The ions' largest parts come from the vibrations at 243 cm⁻¹ (−1.11 pm/V, with its kinetic energy 51% on As and 48% on Ga), 224 cm⁻¹ (−0.53 pm/V, with 68% on As and 32% on In) and 247 cm⁻¹ (−0.42 pm/V, with 51% on Ga and 45% on As).", "The electrons' refractive index n at low frequency is 3.565 for light polarised across c and 3.525 along it. A field E changes the refractive index n by −n³rE/2.", "The product n³r reaches 149 pm/V, for about the same light and field as r.", "The ratio of n³r to the clamped permittivity along the field reaches 9.79 pm/V, for about the same light and field as r.", "The remaining notes are on the crystal's structure and ground state.", "Another structure of this formula, one from Alexandria in space group I-42d, lies 15 meV per atom below the crystal.", "In r²SCAN+rVV10, a gap as narrow as this crystal's is often half the real one, or less."]}, "run_times": {"this_property": ["r²SCAN DFPT Raman tensors and χ⁽²⁾ with their ground state (4 atoms, 144 k-points, 1,352-point k-mesh for the density and further k-points of its own for the field's response): 3.8 min on 16 vCPUs (AMD EPYC).", "r²SCAN+rVV10 finite-difference Γ-point phonons with their ground state (4 atoms, 392 k-points): 33 s on 16 vCPUs (AMD EPYC).", "r²SCAN DFPT permittivity and Born charges with their ground state (4 atoms, 392 k-points, further k-points of its own for the field's response): 67 s on 4 vCPUs (AMD EPYC).", "Together these used 74 vCPU-minutes."]}}